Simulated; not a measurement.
{"formula": "TiTaB4", "space_group": "P6/mmm", "property": "Bader charges", "method": {"name": "r²SCAN, with Bader's analysis of the density", "program": "our DFT code", "known_error": "In our tests on over 100 crystals, our DFT code's and VASP's mean charges of an element differed by 0.01 e in the median, and by about 0.3 e at most, in perchlorates, where our DFT code's match a calculation with all the electrons."}, "notes": ["A Bader charge is not an oxidation state: in a salt it's usually smaller, and in an alloy it also counts how the atoms share the space.", "Our own script averages the atoms' charges, and gives any maximum of the density on a bond between two like atoms of a non-metal or metalloid to those atoms.", "Electrons between the atoms, as in an electride, count as an atom's unless the density has a maximum there.", "The values leave out spin–orbit coupling."], "structure": {"cell": {"a": 3.06, "c": 6.511}, "sites": [["Ti", "1a", 0, 0, 0], ["Ta", "1b", 0, 0, 0.5], ["B", "4h", "1/3", "2/3", 0.2432]], "relaxed_in": "r²SCAN", "starting_structure": "a calculated one from the Materials Project"}, "values": {"mean_charges_e": {"Ti": 1.51, "Ta": 1.53, "B": -0.76}, "mean_basin_volumes_Å3": {"Ti": 8.3, "Ta": 11.3, "B": 8.3}}, "ground_state": {"method": "r²SCAN", "program": "our DFT code", "energy_above_hull_meV_per_atom": 11, "magnetic_order": "none"}, "notes_on_the_results": {"notes": ["The remaining notes are on the crystal's structure and ground state.", "Another structure of this formula, one from Alexandria in space group Immm, lies 7 meV per atom below the crystal."]}, "run_times": {"this_property": ["Our DFT code, r²SCAN single point with Bader charges (6 atoms, 2,048 k-points): 11 s on 4 vCPUs (AMD EPYC)."]}}